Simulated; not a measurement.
{"property": "adsorption energy", "adsorbate": "SO2", "adsorbate_name": "sulfur dioxide", "adsorbate_formula": "O2S", "surface": "Ir(111), with a quarter layer of O in fcc hollows (2×2)", "definition": "The energy of the slab with one adsorbate, less those of the relaxed clean slab and the free adsorbate, so that a negative one means binding. It has no zero-point, thermal or spin–orbit term.", "method": "Plane-wave PAW DFT, with a dipole correction and Gaussian smearing of 0.2 eV, extrapolated to none. r²SCAN+rVV10 relaxed the slabs at a cutoff of 570 eV with a shifted 2×2 mesh, and their energies are single points with a shifted 3×3 mesh. rev-vdW-DF2 and vdW-DF2 each relaxed the lowest structure and its references again, with no search of its own (so a looser form may be lower in it) and with the slab scaled to its own lattice, at 510 eV (570 for vdW-DF2). The free adsorbate is in a box, at Γ with 0.01 eV of smearing. The DFT code's cutoffs are the middle of a smooth edge, and its single points have its search for lower electronic states. The slab's runs have no spin.", "slab": "The slab was cut from the bulk crystal, with 4 atomic layers. The lowest 2 are held at the bulk's places. Its cell has 64 Ir and 4 O, and one adsorbate on one side, which is 0.98 per nm².", "search": "The learned potential PET-MAD with D3 and another learned potential proposed poses from 208 starts and 24 further moves. DFT took a few steps in 10 trials, and went on to relax 3. The search was for the whole molecule, and didn't look for its reactions, whose products may lie much lower. Starts were put in contact, so a barrier may lie between the gas and a structure here.", "known_errors": "This sort of face wasn't checked against measurements. On others r²SCAN+rVV10 mostly bound small adsorbates too strongly, with mean errors of 23% for atoms, radicals and CO on bare metals, 31% for other molecules there and 41% on bare conducting compounds. Against the RPA on its own structures, on Cu, Ru, Mo and TiN, r²SCAN+rVV10 bound molecules more strongly by 0.42 eV on average (44%, in 38 cases), and atoms and radicals by 0.45 eV (12%, in 17). rev-vdW-DF2 did so by 21% and 13%. In 70 random cases, two searches that were at least as thorough as this one differed by over 0.05 eV in five (by up to 1.2 eV, or about 50%), and in a sixth only one of them found a minimum with the molecule whole. So a lower structure is missed in a few per cent or more. In 25 cases, 1.3 to 2 times the area moved the energy by 0.02 eV on average (1%), and 0.19 at most. On ten metallic faces two more held layers moved CO's and O's energies by 0.06 eV on average (2%), and by 0.13 at most. ", "adsorption_energy_eV": {"r²SCAN+rVV10": -1.88, "rev-vdW-DF2": -1.5, "vdW-DF2": -0.77}, "agreement": "The 3 functionals agree on the sign. They span 1.11 eV, or 59% of r²SCAN+rVV10's value.", "in_r²SCAN+rVV10": {"geometry": {"about": "A bond here is a distance within 0.4 Å of the sum of two covalent radii, or 0.3 Å with H.", "binding": "Its S is bonded to 1 O of the surface; 2 of its O are each bonded to 1 Ir of the surface. Within the slab 2 Ir–O bonds opened.", "bonds_to_the_surface": {"adsorbate S (which had bonds to 2 O) to surface O (which had bonds to 3 Ir)": {"ang": [1.54], "bond_index_ICOBI": [0.95]}, "adsorbate O (which had bonds to 1 S) to surface Ir": {"ang": [2.06], "bond_index_ICOBI": [0.38]}, "adsorbate O (which had bonds to 1 S) to surface Ir (which had 1 O among its neighbours)": {"ang": [2.08], "bond_index_ICOBI": [0.37]}}, "height_of_its_lowest_O_over_the_outermost_O_ang": 0.59, "its_most_changed_bonds_free_and_adsorbed_ang": {"S–O": [[1.437, 1.543], [1.437, 1.542]]}, "angles_free_and_adsorbed_deg": {"at its bonded S": [[119.1], [105.4]]}, "largest_move_in_the_slab_but_for_H_ang": {"O": 1.71}, "shortest_distance_to_its_periodic_images_ang": 8.39}, "parts_of_the_energy_eV": {"straining_the_slab": 2.41, "straining_the_adsorbate": 0.78, "joining_the_two_in_those_shapes": -5.07}, "rVV10's_term_within_the_whole_eV": -0.36, "bader_charges_e": {"net_on_the_adsorbate's_atoms": 0.24, "at_its_closest_bonds_before_and_after": {"adsorbate S (which had bonds to 2 O)": [2.46, 2.65], "surface O (which had bonds to 3 Ir)": [-0.83, -1.21], "surface Ir": [-0.06, 0.22], "adsorbate O (which had bonds to 1 S)": [-1.23, -1.21]}}, "dipole_of_the_free_adsorbate_debye": 1.56, "work_function_clean_and_covered_eV": [5.76, 5.89], "d_band_centre_of_the_clean_site_from_the_fermi_level_eV": {"Ir": -2.27}, "vibrations": {"about": "Harmonic and unscaled. The slab is fixed but for atoms bonded to the adsorbate (unless 6.5 or more times as heavy as their partner), so some modes are partly the slab's. The zero-point change is with all of it fixed. The adsorbed list has only modes with over 12% of their kinetic energy on the adsorbate, so it may lack the S–O stretching against the surface, in which mostly the slab's lighter atom moves. Modes against the surface are rough, and those under 100 cm⁻¹ aren't listed.", "free_per_cm": [1369, 1166, 519], "adsorbed_per_cm": [871, 838, 836, 622, 438, 437, 403, 393, 338, 139, 128, 125], "change_of_zero_point_energy_on_adsorption_eV": 0.08}, "other_relaxed_structures": [{"binding": "Its S is bonded to 1 Ir and 1 O of the surface; 1 of its O is bonded to 1 Ir of the surface. Within the slab 2 Ir–O bonds opened.", "closest_bonds": ["adsorbate S (which had bonds to 2 O) to surface O (which had bonds to 3 Ir), 1.54 Å", "adsorbate S (which had bonds to 2 O) to surface Ir (which had 1 O among its neighbours), 2.30 Å"], "energy_from_the_same_zero_eV": -1.77}], "structure": {"about": "In Å, from the slab's nearest atom, with z along the outward normal.", "cell_ang": [[10.844, 0.0, 0.0], [-5.422, 9.391, 0.0], [0.0, 0.0, 25.0]], "adsorbate": ["O 1.22 2.13 -0.02", "S 1.22 0.72 0.61", "O 2.45 0.00 0.00"], "nearest_atoms_of_the_slab": ["O 0.00 0.00 0.00", "Ir 1.23 2.28 -2.07", "Ir 2.61 -0.08 -2.07", "Ir -0.15 -0.09 -2.08", "O -1.47 3.86 -0.81", "O 3.92 3.86 -0.81", "Ir 3.98 2.25 -2.07", "Ir -1.52 2.25 -2.06", "Ir 1.23 -2.46 -2.13", "Ir 5.27 -0.05 -2.04", "Ir 2.53 4.67 -2.04", "Ir -0.08 4.67 -2.04", "Ir 3.91 -2.41 -2.11"]}}, "as_the_other_functionals_relaxed_it": {"rev-vdW-DF2": {"lattice_longer_by_percent": 0.6, "bond_from_its_S_to_O_ang": 1.56}, "vdW-DF2": {"lattice_longer_by_percent": 4.0, "bond_from_its_S_to_O_ang": 1.58}}, "orbital_levels_from_the_vacuum_eV": {"about": "An empty level within 1.2 eV of the vacuum is left out.", "r²SCAN+rVV10": {"free_adsorbate": {"highest_filled": -8.32, "lowest_empty": -4.34}}}, "runs_below": "They are those on the slab with its adsorbate, and any that ran out of memory. The references' had like inputs, and are left out with their warnings. The first steps were stopped after six on purpose, which the DFT code can call a failure.", "run_times": ["relaxations with a learned potential, and not DFT (71 atoms): 17 s on one shared H100.", "search for poses with the learned potential PET-MAD-S 1.6.0 and D3 (71 atoms): 720 s on 16 vCPUs (AMD EPYC).", "r²SCAN+rVV10 first steps from several poses in the DFT code, 3 runs (71 atoms): 518 to 1,979 s each on 8 vCPUs (AMD EPYC, Intel Xeon).", "r²SCAN+rVV10 forces at displaced structures, for vibrations, in the DFT code (71 atoms): 1,723 s on 8 vCPUs (AMD EPYC).", "r²SCAN+rVV10 single point, 2 runs (71 atoms): 848 to 1,028 s each on 8 vCPUs (Intel Xeon).", "rev-vdW-DF2 relaxation (71 atoms): 216 s on 8 vCPUs (Intel Xeon).", "rev-vdW-DF2 single point (71 atoms): 258 s on 8 vCPUs (Intel Xeon).", "vdW-DF2 relaxation (71 atoms): 186 s on 8 vCPUs (AMD EPYC).", "vdW-DF2 single point (71 atoms): 134 s on 8 vCPUs (AMD EPYC)."]}